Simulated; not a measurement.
{"series": "Guests put into the same voids of amorphous Ru₄₆W₂₈N₂₆, in which only the guest changes", "guest": "Al", "host": "amorphous Ru₄₆W₂₈N₂₆", "what": "One extra Al atom, put in turn into each cell's roomiest void and the roomiest that lies 4.5 Å or more from that, and the lowest way that was found out of the place in which it comes to rest. That can be the site of a host atom, which it has pushed away. These are single hops, often uphill or with neighbours moving too, and not a path across the film.", "method": "Plane-wave PAW DFT in our DFT code, in neutral cells at the host's own lattice, with a Gaussian smearing of 0.1 eV and no vibrational terms. r²SCAN relaxed the atoms to about 0.025 eV/Å, and ran climbing-image elastic bands to 0.06, at the one k-point (¼, ¼, ¼) and without the program's default test that a top has only one unstable direction. Its energies are single points with a search for lower electronic states, on a shifted 2×2×2 mesh, with a smooth cutoff centred on 510 eV, and are extrapolated to no smearing. PBEsol and RPBE have the same structures, scaled to the host's volume in that functional, with no relaxation or search of their own, so a very low barrier can come out negative. They start from r²SCAN's state, or for a foreign guest from V to Ni afresh, with a moment on it.", "search": "The learned potential PET-MAD-S 1.6 let the guest fall, up to six times, to any lower state that it found within 2 Å or behind a barrier under 0.3 eV. It then pulled it in up to 16 directions until it rested in a well 2 Å or more away, and relaxed up to six of those paths. r²SCAN ran up to four of the lowest. From r²SCAN's start, another learned potential then made bands to up to 32 points around the guest, and r²SCAN ran up to three of the lowest. Where r²SCAN met a lower start, both searches proposed again from there, for up to six rounds in all. r²SCAN's lowest band from the last start that moves the guest 1.8 Å or more is given, with any that ends in a well preferred.", "definitions": "The solution energy is the cell's with the guest, less the host's and that of an atom of the guest's element. Where the host relaxed to a lower state once the guest was taken out, that state is the reference (host_settled_by_eV). The barrier is the path's top over its start, and the top over the element is the sum of those two. Any settling of the glass along the path counts in its top and end. An element's reference is its crystal, relaxed in each functional: face-centred cubic Al. A rate is (kT/h) exp(−barrier/kT), with that prefactor assumed, for a guest that is already at the start. It ignores the hop back, and so is no rate of diffusion. Neighbours lie within 0.45 Å of the sum of the two covalent radii. Charges and volumes are Bader's, and are null where the program warned of unstable basins at or beside the guest, and for Be, whose charges proved erratic. Moments are Hirshfeld's, and in a host that is otherwise no magnet a small one on the cell alone may be an artefact. atoms_near lists those within 3.6 Å of the guest, by their x, y and z from it in Å. band is at the one k-point, and gives each image's distance of the guest from its start in Å, and its energy in eV. Of the other bands, an unfinished one was usually stopped as too high, so its top is no saddle, and one to no well ends under 0.05 eV below its top. band's_warnings are the program's own codes. estimated_change_at_a_relaxed_volume_eV comes from the pressures and the bulk modulus, and isn't included in any value.", "lab_check": "This missed its check. It rests on three loose measurements of Cu's activation energy, with a mark of 25% on average. The last probably includes the energy of solution, and our mean top over the element is 58% under it. We found no value that we could use for amorphous Ta–N, Ta–Si–N, Ti–Si–N, W–N or a carbide. In 32 scored cases in metallic glasses the same barrier was on average 53% off, and too low in all. So these single hops' barriers and rates shouldn't be taken for those of long-range diffusion. No solution energy was checked.", "known_errors": "Sites differ, so in nitrides and carbides a case's mean solution energy has a standard error of about 0.24 eV (34% of its typical size), and its mean barrier one of 0.23 eV (18%). In other hosts those are 0.16 eV (26%) and 0.18 eV (16%). A missed path leaves a barrier too high, and a missed site leaves a solution energy too high and usually its barrier too low. A settling of the glass that no run exposed counts as binding, and leaves a solution energy too low. The later rounds of the search lowered the first round's top by over 0.1 eV in 161 of 791 voids. In 5% of hops the motion across the top is chiefly the host's, so the barrier of the guest's own step may differ. In 15 cases, a search twice as hard from another seed moved 90 solution energies by a mean of 0.24 eV (31% of their mean size): 22 down and 14 up by over 0.1 eV, and at worst by 2.0. It moved 88 barriers by a mean of 0.29 eV (22% of their mean size): 22 down and 24 up by over 0.1 eV, and at worst by 2.5. It moved those 15 cases' mean barriers by a mean of 0.16 eV (12% of their mean size). Going from the one k-point to the mesh moved 1309 barriers of voids and vacancies by a mean of 0.05 eV (5% of their mean size), and a 3×3×3 mesh then moved 16 voids' barriers by a mean of 0.02 eV (1% of their mean size). VASP's r²SCAN, on the same structures, differed from 23 barriers by a mean of 0.005 eV (0.5% of their mean size). The test of a top's order left 13 voids' barriers unchanged, 12 of them in metallic glasses. Three more, in trial cells of nitrides, gave no comparison, as the repeat found a lower start. No larger cell was tried.", "the_host": {"cells": "3 periodic cells with no surface, chosen from four or five for a low energy and no strong Bragg peak, though so small a cell can be partly ordered or demixed. Learned potentials quenched them from the melt (NEP89, under 1 GPa, at about 9 and 30 K/ps; PET-MAD-S 1.6 at about 200 K/ps), with springs to keep hot anions from pairing. The learned PET-MAD-S 1.6 annealed each briefly and kept whichever of 400 or more local disturbances, swaps of unlike atoms among them, lowered it, and r²SCAN relaxed it to about zero stress. Such a glass can still settle further, and a deposited film can be more porous, less pure or crystalline.", "atoms_in_a_cell": {"N": 28, "Ru": 50, "W": 30}, "in_r²SCAN_without_spin": {"density_g_cm3": 13.04, "one_cell's_rough_bulk_modulus_GPa": 260, "states_at_the_Fermi_level_per_eV_and_atom": 0.58, "mean_Bader_charges_e": {"N": -1.32, "Ru": -0.07, "W": 1.34}}}, "over_the_voids": {"solution_energy_eV": {"count": 6, "mean": {"r²SCAN": -0.68, "PBEsol": -0.68, "RPBE": -0.45}, "r²SCAN's_range": [-1.28, -0.2], "r²SCAN's_standard_error": 0.16, "methods'_agreement_beyond_0.05_eV": {"on_each_member's_sign": {"agree": 6, "disagree": 0}, "on_each_pair's_order": {"agree": 12, "disagree": 0, "too_close_to_tell": 3}}}, "barrier_eV": {"count": 6, "mean": {"r²SCAN": 1.38, "PBEsol": 1.4, "RPBE": 1.34}, "r²SCAN's_range": [0.85, 2.49], "r²SCAN's_standard_error": 0.27, "methods'_agreement_beyond_0.05_eV": {"on_each_member's_sign": {"agree": 6, "disagree": 0}, "on_each_pair's_order": {"agree": 11, "disagree": 2, "too_close_to_tell": 2}}}, "top_over_the_element_eV": {"count": 6, "mean": {"r²SCAN": 0.7, "PBEsol": 0.72, "RPBE": 0.89}, "r²SCAN's_range": [-0.26, 2.29], "r²SCAN's_standard_error": 0.4, "methods'_agreement_beyond_0.05_eV": {"on_each_member's_sign": {"agree": 4, "disagree": 1, "too_close_to_tell": 1}, "on_each_pair's_order": {"agree": 13, "disagree": 0, "too_close_to_tell": 2}}}}, "voids": [{"cell": 1, "solution_energy_eV": {"r²SCAN": -0.7, "PBEsol": -0.58, "RPBE": -0.38}, "barrier_eV": {"r²SCAN": 0.86, "PBEsol": 0.87, "RPBE": 0.73}, "top_over_the_element_eV": {"r²SCAN": 0.15, "PBEsol": 0.29, "RPBE": 0.34}, "end_over_start_eV": {"r²SCAN": -0.03, "PBEsol": -0.24, "RPBE": -0.07}, "log10_of_the_hop's_rate_per_s": {"100 °C": {"r²SCAN": 1.3, "PBEsol": 1.2, "RPBE": 3.1, "spread": 1.9}, "400 °C": {"r²SCAN": 6.7, "PBEsol": 6.6, "RPBE": 7.7, "spread": 1.1}}, "in_r²SCAN": {"start's_distance_from_the_void_Å": 1.7, "at_the_start": {"neighbours": {"N": {"count": 3, "shortest_Å": 1.87, "mean_Å": 1.91}, "Ru": {"count": 2, "shortest_Å": 2.44, "mean_Å": 2.47}, "W": {"count": 4, "shortest_Å": 2.7, "mean_Å": 2.84}}, "charge_e": 2.32, "volume_Å³": 4.5, "moment_μB": 0.0, "atoms_near": "N -0.59 -0.76 1.61; N -1.27 0.69 -1.20; N 0.31 1.70 0.98; Ru 1.85 -0.74 -1.40; Ru 2.21 0.89 0.77; W -1.45 2.27 0.15; W 0.77 -2.30 1.43; W -0.48 -0.20 -2.78; W -0.20 0.90 2.86; Ru -2.55 0.10 1.80; N 0.59 -1.88 -2.70; N -3.40 -0.87 0.16; W -3.25 0.51 -1.24; N 1.83 0.85 2.93"}, "host_atoms_displaced_over_1_Å_at_the_start": {"N": 1}, "rise_in_the_cell's_pressure_on_insertion_GPa": 2.14, "estimated_change_at_a_relaxed_volume_eV": {"solution_energy": -0.08, "barrier": 0.0}, "at_the_top": {"neighbours": {"N": {"count": 2, "shortest_Å": 1.84, "mean_Å": 1.85}, "Ru": {"count": 3, "shortest_Å": 2.36, "mean_Å": 2.56}, "W": {"count": 2, "shortest_Å": 2.64, "mean_Å": 2.67}}, "charge_e": 2.23, "volume_Å³": 5.1, "moment_μB": 0.0, "atoms_near": "N -1.68 -0.08 -0.74; N -0.13 1.10 1.51; Ru 1.92 0.13 1.37; Ru 1.76 -1.38 -0.89; W -0.79 -0.94 -2.34; N -0.94 -1.41 2.02; W -2.08 1.54 0.76; Ru 2.30 1.62 -0.75; N -1.27 2.67 -0.72; W 0.54 -2.70 1.81; W -0.38 0.11 3.27; N 0.38 -2.56 -2.08"}, "moving_most_across_the_top": "the guest", "at_the_end": {"neighbours": {"N": {"count": 3, "shortest_Å": 1.98, "mean_Å": 2.0}, "Ru": {"count": 3, "shortest_Å": 2.44, "mean_Å": 2.58}, "W": {"count": 4, "shortest_Å": 2.59, "mean_Å": 2.94}}, "charge_e": 2.12, "volume_Å³": 5.4, "moment_μB": 0.0}, "jump_Å": 1.98, "neighbours_left_behind": 3, "other_atoms_that_moved_over_1_Å": [], "band": [[0.0, 0.0], [0.1, 0.12], [0.1, 0.21], [0.9, 0.85], [1.8, 0.38], [1.9, 0.09], [2.0, -0.22], [2.0, -0.19], [2.0, 0.02]], "band's_warnings": ["neb_end_point"], "other_bands'_tops_eV": ["0.88", "0.88", "1.02", "1.02 (unfinished)", "3.02 (unfinished)"], "proposed_paths_that_gave_no_band": 1, "moved_with_spin": false, "rise_in_the_cell's_pressure_from_start_to_top_GPa": 0.05}}, {"cell": 1, "solution_energy_eV": {"r²SCAN": -1.28, "PBEsol": -1.09, "RPBE": -0.94}, "barrier_eV": {"r²SCAN": 1.02, "PBEsol": 0.72, "RPBE": 1.12}, "top_over_the_element_eV": {"r²SCAN": -0.26, "PBEsol": -0.37, "RPBE": 0.18}, "end_over_start_eV": {"r²SCAN": 0.74, "PBEsol": 0.67, "RPBE": 0.84}, "log10_of_the_hop's_rate_per_s": {"100 °C": {"r²SCAN": -0.9, "PBEsol": 3.1, "RPBE": -2.2, "spread": 5.3}, "400 °C": {"r²SCAN": 5.5, "PBEsol": 7.7, "RPBE": 4.8, "spread": 2.9}}, "in_r²SCAN": {"start's_distance_from_the_void_Å": 0.8, "at_the_start": {"neighbours": {"N": {"count": 2, "shortest_Å": 1.86, "mean_Å": 1.88}, "Ru": {"count": 4, "shortest_Å": 2.42, "mean_Å": 2.68}, "W": {"count": 2, "shortest_Å": 3.15, "mean_Å": 3.18}}, "charge_e": 2.22, "volume_Å³": 5.3, "moment_μB": 0.0, "atoms_near": "N 1.09 -1.50 0.07; N -0.95 -0.65 -1.50; Ru 0.26 2.40 -0.03; Ru -1.50 0.69 1.98; N 0.36 0.53 2.55; Ru 0.74 -0.37 -2.68; N -2.76 0.62 0.43; Ru -1.22 1.27 -2.34; W -2.85 -0.88 -1.01; W 2.98 -1.15 -0.33; N 3.15 0.34 1.02; W 2.00 1.48 2.26; W -2.34 2.44 -0.44; N 0.27 -2.20 2.62; W 0.86 -3.15 1.08; Ru 1.15 -2.80 -1.72; N -2.75 -2.03 0.83"}, "host_atoms_displaced_over_1_Å_at_the_start": {}, "rise_in_the_cell's_pressure_on_insertion_GPa": 1.6, "estimated_change_at_a_relaxed_volume_eV": {"solution_energy": -0.04, "barrier": 0.04}, "at_the_top": {"neighbours": {"N": {"count": 4, "shortest_Å": 1.86, "mean_Å": 1.93}, "Ru": {"count": 4, "shortest_Å": 2.92, "mean_Å": 2.99}, "W": {"count": 3, "shortest_Å": 2.7, "mean_Å": 2.78}}, "charge_e": 2.4, "volume_Å³": 4.3, "moment_μB": 0.0, "atoms_near": "N -0.27 1.01 -1.54; N -1.68 -0.35 0.85; N 1.91 0.17 -0.18; N 0.42 -1.94 -0.14; W 1.88 -1.57 1.13; W -0.71 -0.71 2.64; W -2.28 1.01 -1.34; Ru 1.66 1.25 -2.05; N -1.88 2.31 0.23; Ru -0.45 -0.46 -2.92; N 1.30 -0.59 2.63; Ru -0.59 2.37 1.76; Ru 2.02 -1.31 -1.82; Ru -2.56 -1.64 -1.52; W -0.21 -2.86 -1.93; W -2.97 1.02 1.61; N 1.19 2.24 2.53"}, "moving_most_across_the_top": "the guest", "at_the_end": {"neighbours": {"N": {"count": 4, "shortest_Å": 1.88, "mean_Å": 1.94}, "Ru": {"count": 4, "shortest_Å": 2.59, "mean_Å": 2.81}, "W": {"count": 4, "shortest_Å": 2.79, "mean_Å": 2.89}}, "charge_e": 2.47, "volume_Å³": 3.7, "moment_μB": 0.0}, "jump_Å": 2.41, "neighbours_left_behind": 4, "other_atoms_that_moved_over_1_Å": [], "band": [[0.0, 0.0], [0.1, 0.11], [0.3, 0.38], [0.6, 0.72], [1.3, 0.98], [1.4, 0.94], [1.9, 1.01], [2.4, 0.76]], "other_bands'_tops_eV": ["1.02", "1.02", "1.11", "1.23 (unfinished)", "1.51 (unfinished)"], "moved_with_spin": false, "rise_in_the_cell's_pressure_from_start_to_top_GPa": -1.56}}, {"cell": 2, "doubts": ["Some of these results are doubtful; see the notes after them."], "solution_energy_eV": {"r²SCAN": -0.32, "PBEsol": -0.26, "RPBE": -0.12}, "barrier_eV": {"r²SCAN": 1.85, "PBEsol": 2.05, "RPBE": 1.84}, "top_over_the_element_eV": {"r²SCAN": 1.53, "PBEsol": 1.79, "RPBE": 1.72}, "end_over_start_eV": {"r²SCAN": 0.57, "PBEsol": 0.79, "RPBE": 0.62}, "log10_of_the_hop's_rate_per_s": {"100 °C": {"r²SCAN": -12.1, "PBEsol": -14.8, "RPBE": -12.0, "spread": 2.8}, "400 °C": {"r²SCAN": -0.7, "PBEsol": -2.2, "RPBE": -0.6, "spread": 1.6}}, "in_r²SCAN": {"start's_distance_from_the_void_Å": 0.8, "at_the_start": {"neighbours": {"N": {"count": 1, "shortest_Å": 2.17, "mean_Å": 2.17}, "Ru": {"count": 6, "shortest_Å": 2.54, "mean_Å": 2.62}, "W": {"count": 3, "shortest_Å": 2.72, "mean_Å": 2.93}}, "charge_e": 1.96, "volume_Å³": 5.9, "moment_μB": 0.0, "atoms_near": "N -1.52 -0.54 -1.45; Ru -1.15 -0.49 2.21; Ru 1.83 -1.70 -0.44; Ru 1.45 0.82 1.99; Ru 0.88 2.40 -0.57; Ru -0.80 -2.51 0.42; W -0.78 1.05 -2.38; Ru -2.69 0.48 -0.15; N 2.43 -0.74 1.21; W -0.77 2.18 1.86; W -0.22 -2.01 -2.34; Ru 1.33 -2.13 2.09; N 1.04 1.82 -2.57; N -2.56 2.23 0.87; N 3.11 -0.49 -1.56"}, "host_atoms_displaced_over_1_Å_at_the_start": {"N": 4, "Ru": 1}, "rise_in_the_cell's_pressure_on_insertion_GPa": 2.34, "estimated_change_at_a_relaxed_volume_eV": {"solution_energy": -0.1, "barrier": -0.03}, "at_the_top": {"neighbours": {"N": {"count": 2, "shortest_Å": 1.96, "mean_Å": 1.99}, "Ru": {"count": 5, "shortest_Å": 2.4, "mean_Å": 2.54}, "W": {"count": 2, "shortest_Å": 2.57, "mean_Å": 2.73}}, "charge_e": 2.1, "volume_Å³": 5.0, "moment_μB": 0.0, "atoms_near": "N 1.80 -0.73 -0.29; N -0.31 1.49 -1.32; Ru 0.70 -2.08 0.97; Ru -0.51 2.29 0.67; Ru -0.46 0.05 2.48; W -2.19 0.65 -1.17; Ru 1.61 0.75 -1.93; Ru 2.27 0.40 1.48; W -1.50 -2.21 -1.10; N -2.93 -0.94 -0.18; N 1.17 -1.01 2.72; N -1.71 -0.81 -2.68; N 0.02 -3.30 -0.58; W 1.60 -2.46 -1.63; Ru 2.59 2.48 -0.03"}, "moving_most_across_the_top": "N, 3.1 Å from the guest", "at_the_end": {"neighbours": {"N": {"count": 2, "shortest_Å": 1.97, "mean_Å": 1.97}, "Ru": {"count": 6, "shortest_Å": 2.46, "mean_Å": 2.49}, "W": {"count": 1, "shortest_Å": 3.08, "mean_Å": 3.08}}, "charge_e": 2.21, "volume_Å³": 4.4, "moment_μB": 0.0}, "jump_Å": 2.54, "neighbours_left_behind": 6, "other_atoms_that_moved_over_1_Å": ["Ru 2.0", "Ru 1.6", "N 1.1"], "band": [[0.0, 0.0], [0.5, 0.54], [1.3, 1.53], [1.7, 1.73], [1.8, 1.78], [1.8, 1.71], [1.8, 1.53], [1.9, 1.58], [2.3, 0.99], [2.5, 0.84], [2.5, 0.73]], "other_bands'_tops_eV": ["1.56 (to no well)", "2.44 (unfinished)", "3.11 (unfinished)", "3.21 (unfinished)", "3.90 (unfinished)"], "moved_with_spin": false, "rise_in_the_cell's_pressure_from_start_to_top_GPa": 0.33}, "notes_on_the_results": {"doubts": ["The motion across the top is chiefly that of other atoms, so the barrier of the hopping atom's own step may differ."]}}, {"cell": 2, "solution_energy_eV": {"r²SCAN": -0.2, "PBEsol": -0.26, "RPBE": -0.14}, "barrier_eV": {"r²SCAN": 2.49, "PBEsol": 2.56, "RPBE": 2.38}, "top_over_the_element_eV": {"r²SCAN": 2.29, "PBEsol": 2.3, "RPBE": 2.24}, "end_over_start_eV": {"r²SCAN": 0.97, "PBEsol": 1.11, "RPBE": 0.97}, "log10_of_the_hop's_rate_per_s": {"100 °C": {"r²SCAN": -20.7, "PBEsol": -21.7, "RPBE": -19.2, "spread": 2.5}, "400 °C": {"r²SCAN": -5.5, "PBEsol": -6.0, "RPBE": -4.6, "spread": 1.4}}, "in_r²SCAN": {"start's_distance_from_the_void_Å": 2.2, "at_the_start": {"neighbours": {"N": {"count": 1, "shortest_Å": 1.98, "mean_Å": 1.98}, "Ru": {"count": 7, "shortest_Å": 2.51, "mean_Å": 2.68}, "W": {"count": 2, "shortest_Å": 2.86, "mean_Å": 2.93}}, "charge_e": 2.1, "volume_Å³": 5.5, "moment_μB": 0.0, "atoms_near": "N -1.11 -1.30 1.01; Ru -1.91 1.55 -0.48; Ru 2.00 -1.51 0.04; Ru 2.21 1.28 0.06; Ru 0.09 2.23 1.35; Ru -2.32 -1.18 -0.71; W 0.42 -1.73 2.23; Ru -1.90 0.31 2.17; N 0.51 -2.88 0.06; N -0.95 -1.36 -2.41; Ru 0.39 2.66 -1.23; W -0.60 0.77 -2.83; Ru 2.11 0.94 -2.37; Ru 0.55 0.52 3.31; W 2.80 -0.19 2.10"}, "host_atoms_displaced_over_1_Å_at_the_start": {"N": 2, "W": 2}, "rise_in_the_cell's_pressure_on_insertion_GPa": 1.55, "estimated_change_at_a_relaxed_volume_eV": {"solution_energy": -0.04, "barrier": -0.02}, "at_the_top": {"neighbours": {"N": {"count": 2, "shortest_Å": 1.9, "mean_Å": 2.01}, "Ru": {"count": 5, "shortest_Å": 2.41, "mean_Å": 2.53}, "W": {"count": 3, "shortest_Å": 2.68, "mean_Å": 2.87}}, "charge_e": 2.16, "volume_Å³": 4.6, "moment_μB": 0.0, "cell's_moment_μB": 1.1, "atoms_near": "N -0.05 0.62 -1.79; N -1.99 -0.59 -0.48; Ru -0.14 0.98 2.20; Ru -0.65 -2.40 -0.09; Ru 1.52 2.03 0.41; Ru 2.34 -1.06 -0.23; Ru 1.09 -1.25 1.99; W -1.79 1.67 -1.08; W -1.10 -0.99 -2.46; W 1.89 0.27 -2.39; N -0.49 -2.42 1.92; Ru -0.75 3.19 0.70; Ru -2.55 1.76 1.68; N -2.00 -0.61 2.88; Ru -3.27 -0.70 1.20"}, "moving_most_across_the_top": "Ru, 2.4 Å from the guest", "at_the_end": {"neighbours": {"N": {"count": 1, "shortest_Å": 1.83, "mean_Å": 1.83}, "Ru": {"count": 5, "shortest_Å": 2.48, "mean_Å": 2.63}, "W": {"count": 3, "shortest_Å": 2.76, "mean_Å": 2.9}}, "charge_e": 2.14, "volume_Å³": 5.0, "moment_μB": 0.0}, "jump_Å": 3.48, "neighbours_left_behind": 8, "other_atoms_that_moved_over_1_Å": ["Ru 2.5", "Ru 2.2"], "band": [[0.0, 0.0], [0.6, 0.34], [1.4, 1.19], [1.9, 1.87], [2.3, 2.5], [2.3, 2.03], [2.5, 1.16], [2.9, 0.54], [3.5, 0.7], [3.5, 0.96], [3.5, 1.07]], "band's_warnings": ["neb_end_point"], "other_bands'_tops_eV": ["2.59", "2.71", "2.70 (unfinished)"], "moved_with_spin": false, "rise_in_the_cell's_pressure_from_start_to_top_GPa": 0.28}}, {"cell": 3, "doubts": ["Some of these results are doubtful; see the notes after them."], "solution_energy_eV": {"r²SCAN": -0.8, "PBEsol": -1.04, "RPBE": -0.54}, "barrier_eV": {"r²SCAN": 1.21, "PBEsol": 1.34, "RPBE": 1.15}, "top_over_the_element_eV": {"r²SCAN": 0.41, "PBEsol": 0.31, "RPBE": 0.61}, "end_over_start_eV": {"r²SCAN": 1.02, "PBEsol": 1.21, "RPBE": 0.97}, "log10_of_the_hop's_rate_per_s": {"100 °C": {"r²SCAN": -3.5, "PBEsol": -5.3, "RPBE": -2.6, "spread": 2.7}, "400 °C": {"r²SCAN": 4.1, "PBEsol": 3.1, "RPBE": 4.6, "spread": 1.5}}, "host_settled_by_eV": {"r²SCAN": 0.34}, "in_r²SCAN": {"start's_distance_from_the_void_Å": 0.6, "at_the_start": {"neighbours": {"N": {"count": 2, "shortest_Å": 2.01, "mean_Å": 2.07}, "Ru": {"count": 4, "shortest_Å": 2.59, "mean_Å": 2.69}, "W": {"count": 4, "shortest_Å": 2.73, "mean_Å": 2.89}}, "charge_e": 2.04, "volume_Å³": 5.8, "moment_μB": 0.0, "atoms_near": "N 1.77 -0.55 -0.77; N 0.70 1.91 -0.64; N -1.75 1.62 0.46; Ru -2.35 0.20 -1.07; Ru 0.05 -2.00 1.66; W -1.87 0.31 1.97; W 2.51 1.08 0.30; Ru 1.24 0.67 -2.38; N -0.83 0.15 -2.65; Ru 0.65 0.54 2.70; W 1.16 -2.60 -0.53; N -2.34 -1.77 -0.75; W -1.05 2.85 -0.98; N 1.73 2.04 1.85; N -1.89 -1.67 2.08; N 0.94 -2.18 -2.46; N 2.18 -2.42 1.46"}, "host_atoms_displaced_over_1_Å_at_the_start": {"N": 1}, "rise_in_the_cell's_pressure_on_insertion_GPa": 0.5, "estimated_change_at_a_relaxed_volume_eV": {"solution_energy": -0.01, "barrier": -0.06}, "at_the_top": {"neighbours": {"N": {"count": 3, "shortest_Å": 1.84, "mean_Å": 1.93}, "Ru": {"count": 1, "shortest_Å": 2.34, "mean_Å": 2.34}, "W": {"count": 4, "shortest_Å": 2.57, "mean_Å": 2.7}}, "charge_e": 2.28, "volume_Å³": 5.0, "moment_μB": 0.0, "atoms_near": "N -1.77 0.29 -0.44; N 0.79 0.78 -1.51; N 1.72 0.71 0.94; Ru 0.77 -0.77 2.07; W -1.99 -1.05 1.23; N -0.33 2.32 1.27; W 2.63 -0.28 -0.57; W -1.00 1.67 -1.93; W 1.22 2.51 -0.04; N 1.90 -1.85 -1.58; Ru -2.50 -1.06 -2.00; W -1.12 1.43 2.88; Ru 1.26 -0.61 -3.13; Ru 0.19 -3.32 0.89; W -3.06 1.67 0.52"}, "moving_most_across_the_top": "the guest", "at_the_end": {"neighbours": {"N": {"count": 4, "shortest_Å": 1.85, "mean_Å": 1.96}, "Ru": {"count": 1, "shortest_Å": 2.36, "mean_Å": 2.36}, "W": {"count": 6, "shortest_Å": 2.56, "mean_Å": 2.82}}, "charge_e": 2.39, "volume_Å³": 3.9, "moment_μB": 0.0}, "jump_Å": 2.09, "neighbours_left_behind": 5, "other_atoms_that_moved_over_1_Å": [], "band": [[0.0, 0.0], [0.3, 0.15], [0.7, 0.58], [1.1, 1.08], [1.5, 1.24], [1.9, 1.14], [2.1, 1.07]], "other_bands'_tops_eV": ["1.24", "0.97 (to no well)", "0.97 (to no well)", "1.78 (unfinished)", "2.48 (unfinished)"], "moved_with_spin": false, "rise_in_the_cell's_pressure_from_start_to_top_GPa": 1.1}, "notes_on_the_results": {"doubts": ["The host settled by 0.3 eV around this guest, so its cell is no longer quite the one that other guests met."]}}, {"cell": 3, "doubts": ["Some of these results are doubtful; see the notes after them."], "solution_energy_eV": {"r²SCAN": -0.74, "PBEsol": -0.86, "RPBE": -0.57}, "barrier_eV": {"r²SCAN": 0.85, "PBEsol": 0.88, "RPBE": 0.84}, "top_over_the_element_eV": {"r²SCAN": 0.11, "PBEsol": 0.01, "RPBE": 0.27}, "end_over_start_eV": {"r²SCAN": -0.03, "PBEsol": -0.13, "RPBE": -0.02}, "log10_of_the_hop's_rate_per_s": {"100 °C": {"r²SCAN": 1.4, "PBEsol": 1.1, "RPBE": 1.5, "spread": 0.4}, "400 °C": {"r²SCAN": 6.8, "PBEsol": 6.6, "RPBE": 6.9, "spread": 0.3}}, "host_settled_by_eV": {"r²SCAN": 0.34}, "in_r²SCAN": {"start's_distance_from_the_void_Å": 0.1, "at_the_start": {"neighbours": {"N": {"count": 2, "shortest_Å": 1.98, "mean_Å": 2.02}, "Ru": {"count": 7, "shortest_Å": 2.48, "mean_Å": 2.65}, "W": {"count": 2, "shortest_Å": 2.66, "mean_Å": 2.77}}, "charge_e": 2.21, "volume_Å³": 4.5, "moment_μB": 0.0, "atoms_near": "N -1.56 1.22 -0.17; N 0.30 -1.25 1.62; Ru -0.51 1.40 -1.98; Ru 0.00 -1.37 -2.12; Ru 1.59 1.96 -0.42; Ru 1.71 0.07 1.91; Ru -0.24 2.07 1.60; W 0.72 -2.56 0.17; Ru 2.42 -0.46 -1.29; W -2.63 0.14 1.16; Ru -0.63 -0.07 2.96; N -3.05 -1.21 -0.14; N -1.15 -3.16 0.78; N -0.24 0.14 -3.51; W -1.99 -2.77 -1.06"}, "host_atoms_displaced_over_1_Å_at_the_start": {"N": 1}, "rise_in_the_cell's_pressure_on_insertion_GPa": 1.47, "estimated_change_at_a_relaxed_volume_eV": {"solution_energy": -0.06, "barrier": -0.01}, "at_the_top": {"neighbours": {"N": {"count": 1, "shortest_Å": 1.92, "mean_Å": 1.92}, "Ru": {"count": 7, "shortest_Å": 2.44, "mean_Å": 2.73}, "W": {"count": 2, "shortest_Å": 2.63, "mean_Å": 2.93}}, "charge_e": 2.02, "volume_Å³": 5.9, "moment_μB": 0.0, "atoms_near": "N 0.04 -1.36 1.36; Ru 0.94 2.05 -0.92; Ru -0.89 2.06 1.10; N -2.18 1.22 -0.63; W 0.11 -2.61 -0.34; Ru 1.81 -0.51 -1.85; Ru -1.28 -0.14 2.46; Ru -0.64 -1.35 -2.49; Ru 1.34 -0.40 2.54; Ru -1.10 1.34 -2.36; W -3.17 0.03 0.59; Ru 2.08 2.23 1.32; N 3.45 -0.51 -0.27"}, "moving_most_across_the_top": "the guest", "at_the_end": {"neighbours": {"N": {"count": 1, "shortest_Å": 1.91, "mean_Å": 1.91}, "Ru": {"count": 7, "shortest_Å": 2.61, "mean_Å": 2.77}, "W": {"count": 2, "shortest_Å": 2.82, "mean_Å": 2.89}}, "charge_e": 1.9, "volume_Å³": 6.7, "moment_μB": 0.0}, "jump_Å": 2.22, "neighbours_left_behind": 4, "other_atoms_that_moved_over_1_Å": ["Ru 2.7"], "band": [[0.0, 0.0], [0.1, 0.15], [0.3, 0.68], [0.3, 0.83], [0.8, 0.91], [1.4, 0.67], [1.7, 0.41], [1.9, 0.26], [2.1, 0.32], [2.2, 0.07], [2.2, -0.03]], "other_bands'_tops_eV": ["0.91", "1.23 (unfinished)", "1.25 (unfinished)", "1.34 (unfinished)", "1.40 (unfinished)", "1.84 (unfinished)"], "moved_with_spin": false, "rise_in_the_cell's_pressure_from_start_to_top_GPa": 0.19}, "notes_on_the_results": {"doubts": ["The host settled by 0.3 eV around this guest, so its cell is no longer quite the one that other guests met."]}}], "run_times": ["a search for paths on the learned potential PET-MAD-S 1.6 (109 atoms): 7,520 s on 16 vCPUs (AMD EPYC).", "r²SCAN relaxations and elastic bands in our DFT code, for a guest in a void, 16 runs (109 atoms): 54 to 161 s each on one H200.", "searches for saddles and their ends with a learned potential, and not DFT, 6 runs (109 atoms): 83 to 124 s each on one shared H100.", "a search for paths on the learned potential PET-MAD-S 1.6, 4 runs (109 atoms): 1,625 to 2,597 s each on 4 vCPUs (AMD EPYC).", "searches for lower electronic states, and single points in r²SCAN, PBEsol and RPBE, in our DFT code, 10 runs (108 to 109 atoms): 33 to 151 s each on one H200.", "r²SCAN relaxation of an element's crystal in our DFT code (1 atoms): 6 s on 8 vCPUs (AMD EPYC).", "PBEsol relaxation of an element's crystal in our DFT code (1 atoms): 5 s on 8 vCPUs (AMD EPYC).", "RPBE relaxation of an element's crystal in our DFT code (1 atoms): 6 s on 8 vCPUs (AMD EPYC).", "searches for lower electronic states, and single points in r²SCAN, PBEsol and RPBE, in our DFT code (108 atoms): 50 s on one H100."]}